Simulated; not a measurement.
{"formula": "Na4CmO4", "space_group": "C2/m", "property": "magnetic ground state among collinear orders", "method": {"name": "r²SCAN", "program": "dft", "known_error": "On compounds of Ce, Yb and the actinides in our tests, it told rightly whether a magnet has a net moment or is an antiferromagnet in 29 of 41, and gave moments to 30 of 43 that have no magnetic order."}, "notes": ["The moments are spins alone, and a site's is that within a sphere whose radius is about 0.4 of its atom's shortest bond.", "A label such as O1 counts that element's sites, in the structure's order.", "The values with spin–orbit coupling rest on a further run, with no atom moved and the spins started along c. All the others leave it out.", "Nearly all the compounds of Cm from which the hull is built are copies of like elements' compounds, so a missing competing phase is likelier than usual.", "A partly filled 5f shell has several states in r²SCAN, and a calculation can end in one that is up to 0.1 eV per atom above the lowest, with another gap and another ranking of the magnetic orders.", "The moments on curium are the spins alone, without the orbital moment, which opposes the spin and is usually as large or larger. The real moments on curium, and their order, may be quite different, or they may vanish.", "r²SCAN puts the filled 5f levels of curium too high and the empty ones too low, so the real gap may be much wider than r²SCAN's, as it was by 1.5 to 2 eV in our tests of three dioxides."], "caution": "Some of these results are doubtful; see the notes after them.", "structure": {"cell": {"a": 11.438, "b": 3.483, "c": 7.981, "beta": 121.9}, "sites": [["Na", "4i", 0.2059, 0, 0.8256], ["Na", "4i", 0.3698, 0, 0.5969], ["Cm", "2a", 0, 0, 0], ["O", "4i", 0.1918, 0, 0.2738], ["O", "4i", 0.4232, 0, 0.1182]], "relaxed_in": "r²SCAN", "starting_structure": "a guess, made by putting other elements into another crystal's structure, with its cell estimated from like compounds, by learned potentials and a fit to DFT's volumes"}, "values": {"magnetic_order": "antiferromagnetic", "kind_of_order_is_decided_in_this_method": true, "net_moment_μB_per_formula_unit": 0.0, "site_moments_μB": {"Cm": [5.56, -5.56], "O1": [0.15, -0.15]}, "with_spin_orbit": {"sizes_of_spin_moments_μB": {"Cm": 5.33}}, "without_it_on_the_same_k_points": {"sizes_of_spin_moments_μB": {"Cm": 5.56}}, "list_of_orders": [{"order": "the ground state's order (spins opposed in all of the Cm–Cm pairs at 3.48 Å, half at 5.98 Å and half at 7.16 Å)", "energy_meV_per_magnetic_atom": -14.6}, {"order": "spins opposed in half of the Cm–Cm pairs at 3.48 Å, 3/4 at 5.98 Å and 1/4 at 7.16 Å", "energy_meV_per_magnetic_atom": -6.1}, {"order": "spins opposed in half of the Cm–Cm pairs at 3.48 Å, 1/4 at 5.98 Å and 3/4 at 7.16 Å", "energy_meV_per_magnetic_atom": -5.9}, {"order": "parallel spins", "energy_meV_per_magnetic_atom": 0}]}, "ground_state": {"method": "r²SCAN", "program": "dft", "energy_above_hull_meV_per_atom": 22}, "notes_on_the_results": {"notes": ["By their coarse meshes of k-points, the list's energies can be several meV off.", "Spins are opposed in all of the Cm–Cm pairs at 3.48 Å. The spins form alternating (1 1 −1) layers, 3.2 Å apart.", "This is the lowest state found from seven collinear starts. The list's distances and energies, per Cm, are from rougher runs with fewer k-points, on the structure relaxed from parallel spins. With the full k-points, and relaxed only where that promised a gain, this state lies 14.6 meV per Cm below parallel spins. Relaxing this order promised next to no gain, so its structure is the one to which the parallel start relaxed. The list leaves out further states, from +3.5 up."]}}